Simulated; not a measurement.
{"formula": "PtAs2", "space_group": "Pa-3", "property": "the elastic constants, and the bulk, shear and Young's moduli", "method": {"name": "small strains, starting from the crystal as relaxed in BLYP", "program": "our DFT code", "run_in": "BLYP", "as_run": ["Our DFT code strained the relaxed crystal, in BLYP."], "in_general": "The cell is strained slightly along each independent direction, its atoms are relaxed, and the elastic constants are read from the stresses, in the ground state's own method and magnetic order. The moduli are Hill's means for a dense polycrystal at 0 K. They say how a perfect crystal gives at first, and nothing of when it yields or breaks. Our DFT code, VASP or ABINIT gives the forces and stresses, and our own scripts fit the constants to them. Outside our DFT code they also relax the atoms, and they correct VASP's stress for its cutoff."}, "notes": ["Our DFT code strained the relaxed crystal, in BLYP."], "values": {"bulk_modulus_in_GPa": 108, "shear_modulus_in_GPa": 71, "Young's_modulus_in_GPa": 175}, "structure": {"cell": {"a": 6.191}, "sites": [["Pt", "4a", 0, 0, 0], ["As", "8c", 0.3844, 0.3844, 0.3844]], "relaxed_in": "BLYP", "starting_structure": "a measured one from the Crystallography Open Database"}, "notes_on_the_results": {"notes": ["Elastic constants in GPa (atoms relaxed under strains of about 2%): C₁₁ = 238, C₁₂ = 42.9, C₄₄ = 57.4.", "A polycrystal, by Hill's mean: bulk modulus 108 GPa, shear modulus 71.0 GPa, Young's modulus 175 GPa, Poisson's ratio 0.23."]}, "run_times": {"this_calculation": ["Our DFT code, BLYP relaxation in a fixed cell for the elastic constants, 2 runs (12 atoms, 11×11×11 k-mesh, 4 steps): 2.2 to 2.6 min each on 16 vCPUs (Intel Xeon)."]}}